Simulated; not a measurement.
{"formula": "Ti3FeIr2", "space_group": "P4/mmm", "property": "magnetic moments under pressure", "method": {"name": "r²SCAN, from cells of slightly less and more volume with the shape and atoms relaxed, at 0 K", "program": "dft", "known_error": "In our tests of r²SCAN on three strongly magnetic metals, the net moment's fall with pressure was within 12% of the measured one in two of them, but three times too small in YFe₂, and in 29 crystals whose d ln m/d ln V was 1 or more, another meta-GGA found no magnetic order in half, and typically differed by a factor of two in the rest."}, "notes": ["The values leave out spin–orbit coupling.", "The remaining notes are on the crystal's structure and ground state.", "r²SCAN puts the magnetic metals Cr, Fe and Co too low in energy beside many of their compounds, so one that has been made can seem unstable, most of all where that element is among its competing phases.", "r²SCAN can give a metal moments that are too large, or that the real one lacks, and can choose the wrong order."], "structure": {"cell": {"a": 2.991, "c": 9.635}, "sites": [["Ti", "1a", 0, 0, 0], ["Ti", "2g", 0, 0, 0.3471], ["Fe", "1d", 0.5, 0.5, 0.5], ["Ir", "2h", 0.5, 0.5, 0.1711]], "relaxed_in": "r²SCAN", "starting_structure": "a calculated one from the Alexandria database"}, "values": {"log_moment_slope_with_log_volume": 2.8, "hydrostatic_bulk_modulus_GPa": 205}, "ground_state": {"method": "r²SCAN", "program": "dft", "energy_above_hull_meV_per_atom": 39, "magnetic_order": "antiferromagnetic"}, "notes_on_the_results": {"notes": ["With 2% less and more volume (steps of 0.02 in ln V), and the shape and atoms relaxed, in the same magnetic order, the pressure changes by +4.30 and −3.89 GPa, which is a bulk modulus of 205 GPa. Each 1% of volume changes a by 0.35% and c by 0.30%.", "The integral of the spin density's size, which is 0.60 μB per atom, changes by −5.49% when squeezed and by +5.72% when stretched, so d ln m/d ln V is 2.80."]}, "run_times": {"this_property": ["r²SCAN relaxation in a fixed cell, 7 runs (12 atoms, 576 k-points, spin-polarised): from 21 s (1 step) to 42 s (3 steps) on 16 vCPUs (AMD EPYC), summing to 3.9 min."]}}